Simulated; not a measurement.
{"material": "amorphous Si₀.₉Ba₀.₁O₁.₃₈N₀.₃₅ on GaN", "family": "amorphous insulators on GaN and silicon carbide", "design": {"channel": "GaN", "host": "Si", "guest": "Ba", "share": 0.1, "nitrogen": 0.2}, "what": "one periodic stack of amorphous Si₀.₉Ba₀.₁O₁.₃₈N₀.₃₅ and GaN(0001), with two interfaces", "formula": "Ba5Ga120H18N138O71Si42", "method": "Quenched from the melt with the learned potential PET-MAD, and partly relaxed in r²SCAN with the channel's inner planes held. The barriers use this stack's line-up, HSE06 edges for the channel, and dielectric-dependent PBE0 edges for the vibrating glass. The channel is two mirrored halves, whose backs are capped with hydrogen and face each other across a gap.", "check_against_measurements": {"summary": "Barriers for holes were compared with 18 photoemission values from three groups, mostly of simple oxides on GaN. A change of insulator within one group's values was 0.63 eV off, against 1.03 eV for predicting no change, but among the metal oxides alone it was hardly better than predicting no change. Barriers for electrons failed the same check (1.6 eV off, no better than no change), and oxynitrides, the interface's own dipole and the other properties are unchecked.", "properties": {"barrier for holes": {"bar": "missed, with an error in a change of 0.63 eV, where 0.5 was allowed and predicting no change gives 1.03", "least_change_taken_as_resolved": "0.65 eV"}}, "failed": {"barrier for electrons": "an error in a change of 1.63 eV, against a bar of 0.50 and 1.60 for predicting no change"}}, "known_limit": "Against 12 measured cases on GaN and SiC, ten of this method's conduction edges were within about 0.8 eV, as often high as low. MgO's was about 3 eV too low, and that of an oxide of Al and Ti 1.5 eV too high. So a change in the barrier for electrons between insulators was no better than predicting none.", "caveats": ["By our own rule, a cell is partly crystallised if its cations' strongest Bragg peak is over half a perfect crystal's. Glassy ones have 0.15 to 0.4 of it, and some lie between.", "The hybrid's gaps of these glasses can miss those of real films by about 2 eV either way. Silica's is 9.9 eV against a measured 8.9 (Afanas'ev and Stesmans, 2000), and MgO's barriers on GaN are 2.3 eV for holes and 0.1 for electrons, against a measured 1.2 and 2.8 (Supardan and colleagues, 2019)."], "against_photoemission": "This very pair wasn't compared. In the check's SiO₂ on GaN, the barrier for holes is within 0.1 eV of the median of 2 series of measurements (whose values span 1.2 eV). Nitrogen moves the valence edge, and this design may miss by another amount.", "quench_ps": 13.8, "partly_crystallised": false, "strongest_bragg_peak_of_the_cations": 0.318, "barriers_ev": {"electrons": 4.343, "holes": -0.371}, "r2scan_gap_at_one_k_point_ev": 0.04, "largest_force_left_ev_angstrom": 0.064, "structure_from_learned_potential": {"lattice_angstrom": [[9.567, 5.524, 0.0], [-9.567, 5.524, 0.0], [0.0, 0.0, 48.042]], "sites_fractional": [["Ga", 0.9946, 0.4973, 0.5793], ["Ga", 0.1598, 0.8349, 0.5819], ["Ga", 0.988, 0.9887, 0.5824], ["Ga", 0.1731, 0.3289, 0.5842], ["Ga", 0.3333, 0.6676, 0.5828], ["Ga", 0.3237, 0.1599, 0.5837], ["Ga", 0.4962, 0.5057, 0.5838], ["Ga", 0.664, 0.8329, 0.5816], ["Ga", 0.4914, 0.9994, 0.5834], ["Ga", 0.6564, 0.3358, 0.584], ["Ga", 0.8324, 0.6647, 0.5825], ["Ga", 0.83, 0.1663, 0.5842], ["N", 0.1629, 0.6654, 0.5714], ["N", 0.33, 0.0009, 0.5691], ["N", 0.1572, 0.1564, 0.5706], ["N", 0.3296, 0.5007, 0.57], ["N", 0.4989, 0.8359, 0.5698], ["N", 0.4907, 0.3321, 0.5721], ["N", 0.6676, 0.6688, 0.5699], ["N", 0.8271, 0.0026, 0.5698], ["N", 0.663, 0.1703, 0.5733], ["N", 0.8252, 0.4914, 0.5697], ["N", 0.9936, 0.8287, 0.5677], ["N", 0.0022, 0.3315, 0.573], ["Ga", 0.1676, 0.668, 0.5293], ["Ga", 0.333, 0.0005, 0.5291], ["Ga", 0.1657, 0.1648, 0.5297], ["Ga", 0.3331, 0.5001, 0.5295], ["Ga", 0.5002, 0.8339, 0.5293], ["Ga", 0.4985, 0.3332, 0.53], ["Ga", 0.6673, 0.6673, 0.5293], ["Ga", 0.8329, 0.0001, 0.5292], ["Ga", 0.6661, 0.1671, 0.5303], ["Ga", 0.8316, 0.4993, 0.5287], ["Ga", 0.9993, 0.8332, 0.5285], ["Ga", 0.0008, 0.3319, 0.5298], ["N", 0.0, 0.5, 0.5166], ["N", 0.1667, 0.8333, 0.5166], ["N", 0.0, 0.0, 0.5166], ["N", 0.1667, 0.3333, 0.5166], ["N", 0.3333, 0.6667, 0.5166], ["N", 0.3333, 0.1667, 0.5166], ["N", 0.5, 0.5, 0.5166], ["N", 0.6667, 0.8333, 0.5166], ["N", 0.5, 0.0, 0.5166], ["N", 0.6667, 0.3333, 0.5166], ["N", 0.8333, 0.6667, 0.5166], ["N", 0.8333, 0.1667, 0.5166], ["Ga", 0.0, 0.5, 0.4759], ["Ga", 0.1667, 0.8333, 0.4759], ["Ga", 0.0, 0.0, 0.4759], ["Ga", 0.1667, 0.3333, 0.4759], ["Ga", 0.3333, 0.6667, 0.4759], ["Ga", 0.3333, 0.1667, 0.4759], ["Ga", 0.5, 0.5, 0.4759], ["Ga", 0.6667, 0.8333, 0.4759], ["Ga", 0.5, 0.0, 0.4759], ["Ga", 0.6667, 0.3333, 0.4759], ["Ga", 0.8333, 0.6667, 0.4759], ["Ga", 0.8333, 0.1667, 0.4759], ["N", 0.1667, 0.6667, 0.4626], ["N", 0.3333, 1.0, 0.4626], ["N", 0.1667, 0.1667, 0.4626], ["N", 0.3333, 0.5, 0.4626], ["N", 0.5, 0.8333, 0.4626], ["N", 0.5, 0.3333, 0.4626], ["N", 0.6667, 0.6667, 0.4626], ["N", 0.8333, 1.0, 0.4626], ["N", 0.6667, 0.1667, 0.4626], ["N", 0.8333, 0.5, 0.4626], ["N", 0.0, 0.8333, 0.4626], ["N", 1.0, 0.3333, 0.4626], ["Ga", 0.1667, 0.6667, 0.4218], ["Ga", 0.3333, 1.0, 0.4218], ["Ga", 0.1667, 0.1667, 0.4218], ["Ga", 0.3333, 0.5, 0.4218], ["Ga", 0.5, 0.8333, 0.4218], ["Ga", 0.5, 0.3333, 0.4218], ["Ga", 0.6667, 0.6667, 0.4218], ["Ga", 0.8333, 1.0, 0.4218], ["Ga", 0.6667, 0.1667, 0.4218], ["Ga", 0.8333, 0.5, 0.4218], ["Ga", 0.0, 0.8333, 0.4218], ["Ga", 1.0, 0.3333, 0.4218], ["N", 0.0, 0.5, 0.4085], ["N", 0.1667, 0.8333, 0.4085], ["N", 0.0, 0.0, 0.4085], ["N", 0.1667, 0.3333, 0.4085], ["N", 0.3333, 0.6667, 0.4085], ["N", 0.3333, 0.1667, 0.4085], ["N", 0.5, 0.5, 0.4085], ["N", 0.6667, 0.8333, 0.4085], ["N", 0.5, 0.0, 0.4085], ["N", 0.6667, 0.3333, 0.4085], ["N", 0.8333, 0.6667, 0.4085], ["N", 0.8333, 0.1667, 0.4085], ["Ga", 0.0, 0.5, 0.3678], ["Ga", 0.1667, 0.8333, 0.3678], ["Ga", 0.0, 0.0, 0.3678], ["Ga", 0.1667, 0.3333, 0.3678], ["Ga", 0.3333, 0.6667, 0.3678], ["Ga", 0.3333, 0.1667, 0.3678], ["Ga", 0.5, 0.5, 0.3678], ["Ga", 0.6667, 0.8333, 0.3678], ["Ga", 0.5, 0.0, 0.3678], ["Ga", 0.6667, 0.3333, 0.3678], ["Ga", 0.8333, 0.6667, 0.3678], ["Ga", 0.8333, 0.1667, 0.3678], ["N", 0.1667, 0.6667, 0.3545], ["N", 0.3333, 1.0, 0.3545], ["N", 0.1667, 0.1667, 0.3545], ["N", 0.3333, 0.5, 0.3545], ["N", 0.5, 0.8333, 0.3545], ["N", 0.5, 0.3333, 0.3545], ["N", 0.6667, 0.6667, 0.3545], ["N", 0.8333, 1.0, 0.3545], ["N", 0.6667, 0.1667, 0.3545], ["N", 0.8333, 0.5, 0.3545], ["N", 0.0, 0.8333, 0.3545], ["N", 1.0, 0.3333, 0.3545], ["H", 0.3333, 1.0, 0.3332], ["H", 0.1667, 0.1667, 0.3332], ["H", 0.3333, 0.5, 0.3332], ["H", 0.5, 0.8333, 0.3332], ["H", 0.6667, 0.6667, 0.3332], ["H", 0.6667, 0.1667, 0.3332], ["H", 0.8333, 0.5, 0.3332], ["H", 0.0, 0.8333, 0.3332], ["H", 1.0, 0.3333, 0.3332], ["Ga", 1.0, 0.4936, 0.9982], ["Ga", 0.165, 0.8331, 0.0058], ["Ga", 0.0035, 0.0008, 0.9975], ["Ga", 0.1667, 0.3373, 0.0024], ["Ga", 0.3362, 0.6719, 0.0012], ["Ga", 0.3358, 0.1715, 0.0031], ["Ga", 0.5037, 0.5066, 0.0043], ["Ga", 0.6716, 0.8366, 0.001], ["Ga", 0.5043, 0.0053, 0.9971], ["Ga", 0.6647, 0.3371, 0.998], ["Ga", 0.8429, 0.6628, 0.9983], ["Ga", 0.8313, 0.1616, 0.0023], ["N", 0.1653, 0.6657, 0.0127], ["N", 0.334, 0.0024, 0.012], ["N", 0.1685, 0.17, 0.0128], ["N", 0.3329, 0.5021, 0.0143], ["N", 0.503, 0.8408, 0.0132], ["N", 0.5, 0.3355, 0.014], ["N", 0.6771, 0.6685, 0.0132], ["N", 0.84, 0.9973, 0.0141], ["N", 0.6654, 0.1712, 0.0122], ["N", 0.8345, 0.4949, 0.0126], ["N", 1.0, 0.8353, 0.0131], ["N", 0.9995, 0.3311, 0.0138], ["Ga", 0.166, 0.6648, 0.0546], ["Ga", 0.3353, 0.0008, 0.0547], ["Ga", 0.1656, 0.1662, 0.0545], ["Ga", 0.3329, 0.5001, 0.0552], ["Ga", 0.5012, 0.8354, 0.054], ["Ga", 0.5013, 0.3337, 0.055], ["Ga", 0.6696, 0.6681, 0.0543], ["Ga", 0.8345, 0.9994, 0.0544], ["Ga", 0.6662, 0.1677, 0.0535], ["Ga", 0.8331, 0.4989, 0.0535], ["Ga", 0.9979, 0.8335, 0.0544], ["Ga", 0.9995, 0.3335, 0.0546], ["N", 0.0, 0.5, 0.0674], ["N", 0.1667, 0.8333, 0.0674], ["N", 0.0, 0.0, 0.0674], ["N", 0.1667, 0.3333, 0.0674], ["N", 0.3333, 0.6667, 0.0674], ["N", 0.3333, 0.1667, 0.0674], ["N", 0.5, 0.5, 0.0674], ["N", 0.6667, 0.8333, 0.0674], ["N", 0.5, 0.0, 0.0674], ["N", 0.6667, 0.3333, 0.0674], ["N", 0.8333, 0.6667, 0.0674], ["N", 0.8333, 0.1667, 0.0674], ["Ga", 0.0, 0.5, 0.1081], ["Ga", 0.1667, 0.8333, 0.1081], ["Ga", 0.0, 0.0, 0.1081], ["Ga", 0.1667, 0.3333, 0.1081], ["Ga", 0.3333, 0.6667, 0.1081], ["Ga", 0.3333, 0.1667, 0.1081], ["Ga", 0.5, 0.5, 0.1081], ["Ga", 0.6667, 0.8333, 0.1081], ["Ga", 0.5, 0.0, 0.1081], ["Ga", 0.6667, 0.3333, 0.1081], ["Ga", 0.8333, 0.6667, 0.1081], ["Ga", 0.8333, 0.1667, 0.1081], ["N", 0.1667, 0.6667, 0.1214], ["N", 0.3333, 1.0, 0.1214], ["N", 0.1667, 0.1667, 0.1214], ["N", 0.3333, 0.5, 0.1214], ["N", 0.5, 0.8333, 0.1214], ["N", 0.5, 0.3333, 0.1214], ["N", 0.6667, 0.6667, 0.1214], ["N", 0.8333, 1.0, 0.1214], ["N", 0.6667, 0.1667, 0.1214], ["N", 0.8333, 0.5, 0.1214], ["N", 0.0, 0.8333, 0.1214], ["N", 1.0, 0.3333, 0.1214], ["Ga", 0.1667, 0.6667, 0.1622], ["Ga", 0.3333, 1.0, 0.1622], ["Ga", 0.1667, 0.1667, 0.1622], ["Ga", 0.3333, 0.5, 0.1622], ["Ga", 0.5, 0.8333, 0.1622], ["Ga", 0.5, 0.3333, 0.1622], ["Ga", 0.6667, 0.6667, 0.1622], ["Ga", 0.8333, 1.0, 0.1622], ["Ga", 0.6667, 0.1667, 0.1622], ["Ga", 0.8333, 0.5, 0.1622], ["Ga", 0.0, 0.8333, 0.1622], ["Ga", 1.0, 0.3333, 0.1622], ["N", 0.0, 0.5, 0.1755], ["N", 0.1667, 0.8333, 0.1755], ["N", 0.0, 0.0, 0.1755], ["N", 0.1667, 0.3333, 0.1755], ["N", 0.3333, 0.6667, 0.1755], ["N", 0.3333, 0.1667, 0.1755], ["N", 0.5, 0.5, 0.1755], ["N", 0.6667, 0.8333, 0.1755], ["N", 0.5, 0.0, 0.1755], ["N", 0.6667, 0.3333, 0.1755], ["N", 0.8333, 0.6667, 0.1755], ["N", 0.8333, 0.1667, 0.1755], ["Ga", 0.0, 0.5, 0.2162], ["Ga", 0.1667, 0.8333, 0.2162], ["Ga", 0.0, 0.0, 0.2162], ["Ga", 0.1667, 0.3333, 0.2162], ["Ga", 0.3333, 0.6667, 0.2162], ["Ga", 0.3333, 0.1667, 0.2162], ["Ga", 0.5, 0.5, 0.2162], ["Ga", 0.6667, 0.8333, 0.2162], ["Ga", 0.5, 0.0, 0.2162], ["Ga", 0.6667, 0.3333, 0.2162], ["Ga", 0.8333, 0.6667, 0.2162], ["Ga", 0.8333, 0.1667, 0.2162], ["N", 0.1667, 0.6667, 0.2296], ["N", 0.3333, 1.0, 0.2296], ["N", 0.1667, 0.1667, 0.2296], ["N", 0.3333, 0.5, 0.2296], ["N", 0.5, 0.8333, 0.2296], ["N", 0.5, 0.3333, 0.2296], ["N", 0.6667, 0.6667, 0.2296], ["N", 0.8333, 1.0, 0.2296], ["N", 0.6667, 0.1667, 0.2296], ["N", 0.8333, 0.5, 0.2296], ["N", 0.0, 0.8333, 0.2296], ["N", 1.0, 0.3333, 0.2296], ["H", 0.3333, 1.0, 0.2508], ["H", 0.1667, 0.1667, 0.2508], ["H", 0.3333, 0.5, 0.2508], ["H", 0.5, 0.8333, 0.2508], ["H", 0.6667, 0.6667, 0.2508], ["H", 0.6667, 0.1667, 0.2508], ["H", 0.8333, 0.5, 0.2508], ["H", 0.0, 0.8333, 0.2508], ["H", 1.0, 0.3333, 0.2508], ["O", 0.2287, 0.9008, 0.8852], ["O", 0.6579, 0.4082, 0.6276], ["N", 0.1458, 0.743, 0.7804], ["O", 0.7617, 0.114, 0.7227], ["Si", 0.231, 0.4836, 0.8243], ["O", 0.4781, 0.8285, 0.6661], ["Si", 0.5658, 0.4813, 0.6446], ["N", 0.0152, 0.478, 0.9592], ["O", 0.3517, 0.2551, 0.9563], ["O", 0.2497, 0.3232, 0.6178], ["Si", 0.6752, 0.7654, 0.85], ["O", 0.0927, 0.0232, 0.7535], ["N", 0.684, 0.3418, 0.8712], ["N", 0.9189, 0.921, 0.6191], ["Si", 0.2339, 0.7823, 0.9042], ["Si", 0.5059, 0.0128, 0.9285], ["Si", 0.5306, 0.5905, 0.7996], ["O", 0.3814, 0.858, 0.92], ["Si", 0.4972, 0.6748, 0.9528], ["O", 0.2897, 0.7354, 0.7038], ["O", 0.9148, 0.6628, 0.9632], ["O", 0.5154, 0.4394, 0.9149], ["Ba", 0.5417, 0.448, 0.7303], ["O", 0.9194, 0.2123, 0.7678], ["N", 0.0692, 0.0301, 0.9598], ["Si", 0.6646, 0.1612, 0.705], ["O", 0.5139, 0.7075, 0.7815], ["Si", 0.0099, 0.993, 0.9255], ["O", 0.3538, 0.6586, 0.9638], ["O", 0.4969, 0.6637, 0.9198], ["O", 0.748, 0.6835, 0.9102], ["O", 0.5002, 0.5244, 0.9639], ["Si", 0.8385, 0.4593, 0.8852], ["O", 0.0552, 0.1662, 0.71], ["N", 0.2774, 0.9147, 0.6696], ["O", 0.1451, 0.0333, 0.8508], ["O", 0.1054, 0.7068, 0.9257], ["Si", 0.3222, 0.6603, 0.7317], ["O", 0.381, 0.4943, 0.8167], ["O", 0.4864, 0.0416, 0.9606], ["N", 0.4234, 0.3662, 0.6611], ["Si", 0.1295, 0.8891, 0.6888], ["Si", 0.9779, 0.9763, 0.8394], ["O", 0.6617, 0.6899, 0.8194], ["O", 0.1898, 0.0399, 0.7028], ["Si", 0.9533, 0.307, 0.7965], ["O", 0.3337, 0.1382, 0.6257], ["O", 0.3904, 0.5776, 0.7182], ["N", 0.4504, 0.9688, 0.6222], ["O", 0.113, 0.3491, 0.8077], ["Ba", 0.8579, 0.6166, 0.8135], ["O", 0.971, 0.4402, 0.8745], ["Si", 0.5753, 0.1685, 0.8744], ["O", 0.8573, 0.526, 0.6691], ["O", 0.2233, 0.668, 0.8817], ["O", 0.4198, 0.1141, 0.8559], ["N", 0.5633, 0.6213, 0.8686], ["Si", 0.9674, 0.5852, 0.9421], ["Si", 0.2885, 0.248, 0.6429], ["O", 0.3723, 0.6919, 0.6205], ["O", 0.5079, 0.0121, 0.7035], ["O", 0.1781, 0.5596, 0.7479], ["O", 0.4152, 0.8813, 0.7978], ["Si", 0.7866, 0.0839, 0.8421], ["Si", 0.8746, 0.7515, 0.8875], ["Si", 0.9426, 0.701, 0.735], ["Si", 0.8657, 0.2597, 0.6517], ["Ba", 0.2821, 0.522, 0.6697], ["O", 0.5383, 0.5607, 0.6196], ["O", 0.1487, 0.1512, 0.9155], ["O", 0.9036, 0.7677, 0.7608], ["Ba", 0.3416, 0.0134, 0.755], ["O", 0.1466, 0.317, 0.9587], ["N", 0.962, 0.9366, 0.8058], ["N", 0.1521, 0.8758, 0.6193], ["O", 0.8093, 0.1082, 0.9667], ["O", 0.9453, 0.5642, 0.7435], ["Si", 0.8078, 0.0896, 0.9342], ["N", 0.6613, 0.9106, 0.8392], ["O", 0.816, 0.6588, 0.7121], ["O", 0.9401, 0.0969, 0.8492], ["N", 0.6746, 0.1006, 0.863], ["O", 0.2028, 0.4462, 0.8579], ["N", 0.8907, 0.6508, 0.619], ["Si", 0.7935, 0.0751, 0.7538], ["Si", 0.8338, 0.6554, 0.6792], ["Si", 0.0208, 0.1618, 0.6771], ["O", 0.6527, 0.02, 0.9223], ["O", 0.8533, 0.4852, 0.9188], ["O", 0.8904, 0.6227, 0.8739], ["Si", 0.948, 0.9279, 0.7721], ["O", 0.6829, 0.6098, 0.6646], ["Si", 0.5841, 0.6086, 0.9021], ["O", 0.8368, 0.9552, 0.7538], ["O", 0.6325, 0.2726, 0.7175], ["N", 0.9802, 0.8094, 0.668], ["O", 0.6262, 0.3705, 0.9612], ["Si", 0.1341, 0.4996, 0.882], ["O", 0.6404, 0.8024, 0.9638], ["O", 0.8766, 0.3823, 0.6283], ["O", 0.83, 0.198, 0.8171], ["O", 0.8691, 0.017, 0.6677], ["O", 0.6443, 0.0009, 0.7709], ["O", 0.8365, 0.1346, 0.6245], ["N", 0.8536, 0.8279, 0.8585], ["Si", 0.1609, 0.1287, 0.727], ["Si", 0.2575, 0.9779, 0.8558], ["Si", 0.2507, 0.7743, 0.8075], ["N", 0.017, 0.303, 0.6657], ["Si", 0.0531, 0.3756, 0.939], ["O", 0.1571, 0.4513, 0.9126], ["Si", 0.0617, 0.577, 0.7675], ["O", 0.9216, 0.2468, 0.9234], ["O", 0.5762, 0.499, 0.7823], ["O", 0.7282, 0.1952, 0.6715], ["Si", 0.393, 0.8779, 0.6872], ["Si", 0.5093, 0.3948, 0.9477], ["O", 0.0856, 0.7945, 0.7169], ["N", 0.9597, 0.4572, 0.7907], ["O", 0.2303, 0.8675, 0.8313], ["O", 0.6525, 0.8769, 0.624], ["Ba", 0.3776, 0.3361, 0.8647], ["Si", 0.1861, 0.1943, 0.9484], ["O", 0.5061, 0.1244, 0.906], ["Si", 0.3067, 0.9724, 0.6356], ["Si", 0.9889, 0.8196, 0.6323], ["Si", 0.8277, 0.4968, 0.6362], ["O", 0.2444, 0.6335, 0.8198], ["O", 0.1425, 0.1487, 0.6591], ["O", 0.3102, 0.2403, 0.7372], ["O", 0.0016, 0.8693, 0.9067], ["Si", 0.4869, 0.8431, 0.6329], ["O", 0.4215, 0.8097, 0.7474], ["Si", 0.5099, 0.8486, 0.7768], ["Si", 0.8227, 0.9799, 0.6356], ["O", 0.8648, 0.9903, 0.9217]]}, "structure_after_r2scan": {"lattice_angstrom": [[9.567, 5.524, 0.0], [-9.567, 5.524, 0.0], [0.0, 0.0, 48.042]], "sites_fractional": [["Ga", 0.9987, 0.4984, 0.5825], ["Ga", 0.1617, 0.8356, 0.5828], ["Ga", 0.9899, 0.9892, 0.5831], ["Ga", 0.1752, 0.3295, 0.585], ["Ga", 0.3344, 0.667, 0.5835], ["Ga", 0.3271, 0.1615, 0.5845], ["Ga", 0.4995, 0.5064, 0.5849], ["Ga", 0.6657, 0.8326, 0.5822], ["Ga", 0.4928, 0.9989, 0.584], ["Ga", 0.6606, 0.3345, 0.5832], ["Ga", 0.8347, 0.6642, 0.5835], ["Ga", 0.8327, 0.1669, 0.5845], ["N", 0.166, 0.6672, 0.5717], ["N", 0.332, 0.0019, 0.5696], ["N", 0.1602, 0.1571, 0.5711], ["N", 0.3329, 0.5009, 0.5705], ["N", 0.5007, 0.8355, 0.5702], ["N", 0.4937, 0.3331, 0.5726], ["N", 0.6698, 0.6689, 0.5704], ["N", 0.8287, 0.0021, 0.5702], ["N", 0.665, 0.1682, 0.5731], ["N", 0.829, 0.4931, 0.5702], ["N", 0.9952, 0.8289, 0.5683], ["N", 0.004, 0.3313, 0.5731], ["Ga", 0.1672, 0.6675, 0.5299], ["Ga", 0.3331, 0.0005, 0.5294], ["Ga", 0.1657, 0.165, 0.5301], ["Ga", 0.3335, 0.5002, 0.53], ["Ga", 0.5002, 0.8337, 0.5296], ["Ga", 0.4985, 0.3334, 0.5303], ["Ga", 0.6675, 0.6671, 0.5297], ["Ga", 0.833, 0.0002, 0.5295], ["Ga", 0.6664, 0.1666, 0.5303], ["Ga", 0.8327, 0.4997, 0.5293], ["Ga", 0.9994, 0.8329, 0.5289], ["Ga", 0.0011, 0.3326, 0.5304], ["N", 0.0, 0.5, 0.5166], ["N", 0.1667, 0.8333, 0.5166], ["N", 0.0, 0.0, 0.5166], ["N", 0.1667, 0.3333, 0.5166], ["N", 0.3333, 0.6667, 0.5166], ["N", 0.3333, 0.1667, 0.5166], ["N", 0.5, 0.5, 0.5166], ["N", 0.6667, 0.8333, 0.5166], ["N", 0.5, 0.0, 0.5166], ["N", 0.6667, 0.3333, 0.5166], ["N", 0.8333, 0.6667, 0.5166], ["N", 0.8333, 0.1667, 0.5166], ["Ga", 0.0, 0.5, 0.4759], ["Ga", 0.1667, 0.8333, 0.4759], ["Ga", 0.0, 0.0, 0.4759], ["Ga", 0.1667, 0.3333, 0.4759], ["Ga", 0.3333, 0.6667, 0.4759], ["Ga", 0.3333, 0.1667, 0.4759], ["Ga", 0.5, 0.5, 0.4759], ["Ga", 0.6667, 0.8333, 0.4759], ["Ga", 0.5, 0.0, 0.4759], ["Ga", 0.6667, 0.3333, 0.4759], ["Ga", 0.8333, 0.6667, 0.4759], ["Ga", 0.8333, 0.1667, 0.4759], ["N", 0.1667, 0.6667, 0.4626], ["N", 0.3333, 1.0, 0.4626], ["N", 0.1667, 0.1667, 0.4626], ["N", 0.3333, 0.5, 0.4626], ["N", 0.5, 0.8333, 0.4626], ["N", 0.5, 0.3333, 0.4626], ["N", 0.6667, 0.6667, 0.4626], ["N", 0.8333, 1.0, 0.4626], ["N", 0.6667, 0.1667, 0.4626], ["N", 0.8333, 0.5, 0.4626], ["N", 0.0, 0.8333, 0.4626], ["N", 1.0, 0.3333, 0.4626], ["Ga", 0.1667, 0.6667, 0.4218], ["Ga", 0.3333, 1.0, 0.4218], ["Ga", 0.1667, 0.1667, 0.4218], ["Ga", 0.3333, 0.5, 0.4218], ["Ga", 0.5, 0.8333, 0.4218], ["Ga", 0.5, 0.3333, 0.4218], ["Ga", 0.6667, 0.6667, 0.4218], ["Ga", 0.8333, 1.0, 0.4218], ["Ga", 0.6667, 0.1667, 0.4218], ["Ga", 0.8333, 0.5, 0.4218], ["Ga", 0.0, 0.8333, 0.4218], ["Ga", 1.0, 0.3333, 0.4218], ["N", 0.0, 0.5, 0.4085], ["N", 0.1667, 0.8333, 0.4085], ["N", 0.0, 0.0, 0.4085], ["N", 0.1667, 0.3333, 0.4085], ["N", 0.3333, 0.6667, 0.4085], ["N", 0.3333, 0.1667, 0.4085], ["N", 0.5, 0.5, 0.4085], ["N", 0.6667, 0.8333, 0.4085], ["N", 0.5, 0.0, 0.4085], ["N", 0.6667, 0.3333, 0.4085], ["N", 0.8333, 0.6667, 0.4085], ["N", 0.8333, 0.1667, 0.4085], ["Ga", 0.0, 0.5, 0.3678], ["Ga", 0.1667, 0.8333, 0.3678], ["Ga", 0.0, 0.0, 0.3678], ["Ga", 0.1667, 0.3333, 0.3678], ["Ga", 0.3333, 0.6667, 0.3678], ["Ga", 0.3333, 0.1667, 0.3678], ["Ga", 0.5, 0.5, 0.3678], ["Ga", 0.6667, 0.8333, 0.3678], ["Ga", 0.5, 0.0, 0.3678], ["Ga", 0.6667, 0.3333, 0.3678], ["Ga", 0.8333, 0.6667, 0.3678], ["Ga", 0.8333, 0.1667, 0.3678], ["N", 0.1667, 0.6667, 0.3545], ["N", 0.3333, 1.0, 0.3545], ["N", 0.1667, 0.1667, 0.3545], ["N", 0.3333, 0.5, 0.3545], ["N", 0.5, 0.8333, 0.3545], ["N", 0.5, 0.3333, 0.3545], ["N", 0.6667, 0.6667, 0.3545], ["N", 0.8333, 1.0, 0.3545], ["N", 0.6667, 0.1667, 0.3545], ["N", 0.8333, 0.5, 0.3545], ["N", 0.0, 0.8333, 0.3545], ["N", 1.0, 0.3333, 0.3545], ["H", 0.3333, 1.0, 0.3332], ["H", 0.1667, 0.1667, 0.3332], ["H", 0.3333, 0.5, 0.3332], ["H", 0.5, 0.8333, 0.3332], ["H", 0.6667, 0.6667, 0.3332], ["H", 0.6667, 0.1667, 0.3332], ["H", 0.8333, 0.5, 0.3332], ["H", 0.0, 0.8333, 0.3332], ["H", 1.0, 0.3333, 0.3332], ["Ga", 0.0008, 0.494, 0.998], ["Ga", 0.1627, 0.8323, 0.004], ["Ga", 0.0035, 0.0027, 0.9971], ["Ga", 0.1666, 0.3373, 0.0017], ["Ga", 0.3367, 0.6718, 0.001], ["Ga", 0.3358, 0.1709, 0.0019], ["Ga", 0.5036, 0.5054, 0.0037], ["Ga", 0.6716, 0.8358, 0.0017], ["Ga", 0.5025, 0.0045, 0.9974], ["Ga", 0.6649, 0.3372, 0.9979], ["Ga", 0.8439, 0.6631, 0.9983], ["Ga", 0.8328, 0.1618, 0.0021], ["N", 0.1664, 0.6669, 0.0127], ["N", 0.3324, 0.0014, 0.0123], ["N", 0.1695, 0.1711, 0.0129], ["N", 0.3333, 0.5016, 0.0143], ["N", 0.503, 0.841, 0.0136], ["N", 0.4997, 0.3346, 0.014], ["N", 0.6767, 0.6668, 0.0135], ["N", 0.8392, 0.9966, 0.0147], ["N", 0.6668, 0.1709, 0.0121], ["N", 0.8349, 0.4946, 0.0128], ["N", 0.9997, 0.8364, 0.0133], ["N", 0.0005, 0.3315, 0.014], ["Ga", 0.1661, 0.6654, 0.0542], ["Ga", 0.3343, 0.0004, 0.0543], ["Ga", 0.166, 0.1666, 0.0541], ["Ga", 0.3327, 0.4999, 0.0548], ["Ga", 0.5008, 0.8353, 0.054], ["Ga", 0.5009, 0.3334, 0.0547], ["Ga", 0.6697, 0.6676, 0.0542], ["Ga", 0.8346, 0.9991, 0.0545], ["Ga", 0.6664, 0.1677, 0.0533], ["Ga", 0.8332, 0.499, 0.0533], ["Ga", 0.9982, 0.8339, 0.0541], ["Ga", 0.9998, 0.3335, 0.0544], ["N", 0.0, 0.5, 0.0674], ["N", 0.1667, 0.8333, 0.0674], ["N", 0.0, 0.0, 0.0674], ["N", 0.1667, 0.3333, 0.0674], ["N", 0.3333, 0.6667, 0.0674], ["N", 0.3333, 0.1667, 0.0674], ["N", 0.5, 0.5, 0.0674], ["N", 0.6667, 0.8333, 0.0674], ["N", 0.5, 0.0, 0.0674], ["N", 0.6667, 0.3333, 0.0674], ["N", 0.8333, 0.6667, 0.0674], ["N", 0.8333, 0.1667, 0.0674], ["Ga", 0.0, 0.5, 0.1081], ["Ga", 0.1667, 0.8333, 0.1081], ["Ga", 0.0, 0.0, 0.1081], ["Ga", 0.1667, 0.3333, 0.1081], ["Ga", 0.3333, 0.6667, 0.1081], ["Ga", 0.3333, 0.1667, 0.1081], ["Ga", 0.5, 0.5, 0.1081], ["Ga", 0.6667, 0.8333, 0.1081], ["Ga", 0.5, 0.0, 0.1081], ["Ga", 0.6667, 0.3333, 0.1081], ["Ga", 0.8333, 0.6667, 0.1081], ["Ga", 0.8333, 0.1667, 0.1081], ["N", 0.1667, 0.6667, 0.1214], ["N", 0.3333, 1.0, 0.1214], ["N", 0.1667, 0.1667, 0.1214], ["N", 0.3333, 0.5, 0.1214], ["N", 0.5, 0.8333, 0.1214], ["N", 0.5, 0.3333, 0.1214], ["N", 0.6667, 0.6667, 0.1214], ["N", 0.8333, 1.0, 0.1214], ["N", 0.6667, 0.1667, 0.1214], ["N", 0.8333, 0.5, 0.1214], ["N", 0.0, 0.8333, 0.1214], ["N", 1.0, 0.3333, 0.1214], ["Ga", 0.1667, 0.6667, 0.1622], ["Ga", 0.3333, 1.0, 0.1622], ["Ga", 0.1667, 0.1667, 0.1622], ["Ga", 0.3333, 0.5, 0.1622], ["Ga", 0.5, 0.8333, 0.1622], ["Ga", 0.5, 0.3333, 0.1622], ["Ga", 0.6667, 0.6667, 0.1622], ["Ga", 0.8333, 1.0, 0.1622], ["Ga", 0.6667, 0.1667, 0.1622], ["Ga", 0.8333, 0.5, 0.1622], ["Ga", 0.0, 0.8333, 0.1622], ["Ga", 1.0, 0.3333, 0.1622], ["N", 0.0, 0.5, 0.1755], ["N", 0.1667, 0.8333, 0.1755], ["N", 0.0, 0.0, 0.1755], ["N", 0.1667, 0.3333, 0.1755], ["N", 0.3333, 0.6667, 0.1755], ["N", 0.3333, 0.1667, 0.1755], ["N", 0.5, 0.5, 0.1755], ["N", 0.6667, 0.8333, 0.1755], ["N", 0.5, 0.0, 0.1755], ["N", 0.6667, 0.3333, 0.1755], ["N", 0.8333, 0.6667, 0.1755], ["N", 0.8333, 0.1667, 0.1755], ["Ga", 0.0, 0.5, 0.2162], ["Ga", 0.1667, 0.8333, 0.2162], ["Ga", 0.0, 0.0, 0.2162], ["Ga", 0.1667, 0.3333, 0.2162], ["Ga", 0.3333, 0.6667, 0.2162], ["Ga", 0.3333, 0.1667, 0.2162], ["Ga", 0.5, 0.5, 0.2162], ["Ga", 0.6667, 0.8333, 0.2162], ["Ga", 0.5, 0.0, 0.2162], ["Ga", 0.6667, 0.3333, 0.2162], ["Ga", 0.8333, 0.6667, 0.2162], ["Ga", 0.8333, 0.1667, 0.2162], ["N", 0.1667, 0.6667, 0.2296], ["N", 0.3333, 1.0, 0.2296], ["N", 0.1667, 0.1667, 0.2296], ["N", 0.3333, 0.5, 0.2296], ["N", 0.5, 0.8333, 0.2296], ["N", 0.5, 0.3333, 0.2296], ["N", 0.6667, 0.6667, 0.2296], ["N", 0.8333, 1.0, 0.2296], ["N", 0.6667, 0.1667, 0.2296], ["N", 0.8333, 0.5, 0.2296], ["N", 0.0, 0.8333, 0.2296], ["N", 1.0, 0.3333, 0.2296], ["H", 0.3333, 1.0, 0.2508], ["H", 0.1667, 0.1667, 0.2508], ["H", 0.3333, 0.5, 0.2508], ["H", 0.5, 0.8333, 0.2508], ["H", 0.6667, 0.6667, 0.2508], ["H", 0.6667, 0.1667, 0.2508], ["H", 0.8333, 0.5, 0.2508], ["H", 0.0, 0.8333, 0.2508], ["H", 1.0, 0.3333, 0.2508], ["O", 0.2395, 0.9102, 0.8869], ["O", 0.6583, 0.4108, 0.6313], ["N", 0.1489, 0.7488, 0.7826], ["O", 0.7717, 0.1226, 0.7229], ["Si", 0.2403, 0.4921, 0.8243], ["O", 0.4786, 0.8276, 0.6668], ["Si", 0.568, 0.4848, 0.6463], ["N", 0.0227, 0.4803, 0.9596], ["O", 0.3569, 0.2596, 0.9569], ["O", 0.2499, 0.3261, 0.619], ["Si", 0.6882, 0.7675, 0.8478], ["O", 0.1049, 0.0393, 0.7549], ["N", 0.69, 0.3534, 0.8728], ["N", 0.9221, 0.9254, 0.6201], ["Si", 0.2442, 0.7892, 0.9047], ["Si", 0.5121, 0.0203, 0.9295], ["Si", 0.5389, 0.5956, 0.7978], ["O", 0.3904, 0.8644, 0.9213], ["Si", 0.5027, 0.6783, 0.9525], ["O", 0.292, 0.7404, 0.7049], ["O", 0.9298, 0.6671, 0.9649], ["O", 0.5203, 0.4451, 0.9146], ["Ba", 0.5465, 0.4636, 0.7269], ["O", 0.9245, 0.2224, 0.769], ["N", 0.077, 0.0324, 0.9602], ["Si", 0.668, 0.1621, 0.7058], ["O", 0.5339, 0.7256, 0.783], ["Si", 0.0166, 0.9954, 0.9253], ["O", 0.3598, 0.6609, 0.9641], ["O", 0.5063, 0.6698, 0.9198], ["O", 0.7562, 0.6878, 0.9106], ["O", 0.5036, 0.5268, 0.9639], ["Si", 0.8485, 0.4657, 0.8853], ["O", 0.0593, 0.1675, 0.7106], ["N", 0.2823, 0.9191, 0.6704], ["O", 0.1561, 0.0408, 0.8522], ["O", 0.1192, 0.7149, 0.9274], ["Si", 0.3256, 0.6675, 0.7327], ["O", 0.3912, 0.5053, 0.8163], ["O", 0.485, 0.0478, 0.9617], ["N", 0.423, 0.3717, 0.6628], ["Si", 0.1355, 0.8942, 0.6898], ["Si", 0.9888, 0.986, 0.8403], ["O", 0.6708, 0.6745, 0.8191], ["O", 0.1995, 0.045, 0.7041], ["Si", 0.9595, 0.3141, 0.7981], ["O", 0.3374, 0.142, 0.6269], ["O", 0.3926, 0.5842, 0.7189], ["N", 0.4529, 0.9703, 0.623], ["O", 0.1203, 0.3546, 0.8089], ["Ba", 0.8958, 0.6473, 0.8145], ["O", 0.9815, 0.4453, 0.8755], ["Si", 0.5911, 0.1779, 0.8755], ["O", 0.8649, 0.534, 0.6706], ["O", 0.2333, 0.6729, 0.883], ["O", 0.4323, 0.1188, 0.8575], ["N", 0.5759, 0.6316, 0.8683], ["Si", 0.9788, 0.5909, 0.9421], ["Si", 0.291, 0.252, 0.6439], ["O", 0.3737, 0.6922, 0.6213], ["O", 0.5147, 0.011, 0.7041], ["O", 0.1851, 0.5669, 0.7499], ["O", 0.4259, 0.8917, 0.799], ["Si", 0.7907, 0.0834, 0.8435], ["Si", 0.8828, 0.7557, 0.8874], ["Si", 0.9513, 0.7088, 0.7364], ["Si", 0.8666, 0.2619, 0.6525], ["Ba", 0.2776, 0.5236, 0.6707], ["O", 0.544, 0.5642, 0.6207], ["O", 0.1534, 0.1541, 0.9158], ["O", 0.9156, 0.7814, 0.7616], ["Ba", 0.3975, 0.0681, 0.7539], ["O", 0.1512, 0.3187, 0.9592], ["N", 0.9744, 0.9487, 0.8066], ["N", 0.1545, 0.8781, 0.6203], ["O", 0.8439, 0.1165, 0.9672], ["O", 0.9504, 0.5715, 0.7459], ["Si", 0.819, 0.095, 0.9345], ["N", 0.6775, 0.9102, 0.8375], ["O", 0.8232, 0.6655, 0.7136], ["O", 0.947, 0.1008, 0.8517], ["N", 0.6918, 0.1098, 0.8668], ["O", 0.218, 0.4547, 0.8583], ["N", 0.8901, 0.6538, 0.6206], ["Si", 0.8018, 0.0858, 0.7544], ["Si", 0.8396, 0.6625, 0.6806], ["Si", 0.0225, 0.1626, 0.6778], ["O", 0.6582, 0.023, 0.9273], ["O", 0.8637, 0.4908, 0.9195], ["O", 0.9063, 0.6304, 0.8752], ["Si", 0.9602, 0.9415, 0.7727], ["O", 0.684, 0.6116, 0.6672], ["Si", 0.5936, 0.6161, 0.9014], ["O", 0.8446, 0.9659, 0.7555], ["O", 0.6238, 0.2606, 0.7209], ["N", 0.9849, 0.8161, 0.6691], ["O", 0.6302, 0.3773, 0.9618], ["Si", 0.1456, 0.5044, 0.8818], ["O", 0.6441, 0.8035, 0.9648], ["O", 0.8768, 0.3852, 0.6301], ["O", 0.8388, 0.2032, 0.8192], ["O", 0.8692, 0.0176, 0.6686], ["O", 0.6497, 0.0142, 0.7706], ["O", 0.8363, 0.1366, 0.6254], ["N", 0.8655, 0.8314, 0.8583], ["Si", 0.17, 0.1365, 0.7275], ["Si", 0.2683, 0.9853, 0.857], ["Si", 0.2614, 0.7841, 0.8081], ["N", 0.0162, 0.3027, 0.6669], ["Si", 0.0598, 0.3796, 0.9386], ["O", 0.1663, 0.4553, 0.913], ["Si", 0.0685, 0.5837, 0.7695], ["O", 0.9267, 0.2522, 0.9233], ["O", 0.5649, 0.4958, 0.7787], ["O", 0.7294, 0.2012, 0.6726], ["Si", 0.3958, 0.8798, 0.6877], ["Si", 0.5144, 0.399, 0.9467], ["O", 0.091, 0.7976, 0.7175], ["N", 0.9693, 0.4662, 0.7934], ["O", 0.2394, 0.8708, 0.8334], ["O", 0.6541, 0.8782, 0.6252], ["Ba", 0.4165, 0.356, 0.8584], ["Si", 0.1914, 0.1969, 0.9482], ["O", 0.5207, 0.1354, 0.9077], ["Si", 0.31, 0.9761, 0.6363], ["Si", 0.9913, 0.8234, 0.6332], ["Si", 0.8281, 0.5002, 0.6379], ["O", 0.2558, 0.6436, 0.8211], ["O", 0.1454, 0.1502, 0.6601], ["O", 0.3204, 0.2528, 0.7365], ["O", 0.0083, 0.87, 0.9076], ["Si", 0.4881, 0.8435, 0.6335], ["O", 0.4274, 0.8153, 0.7486], ["Si", 0.5192, 0.8597, 0.7773], ["Si", 0.8244, 0.9828, 0.6363], ["O", 0.8713, 0.9929, 0.922]]}, "definitions": "The barrier for holes is the channel's valence edge less the insulator's, and that for electrons is the insulator's conduction edge less the channel's. By our own rule, the glass's valence edge passes over one filled level for every 20 anions, which in oxides usually puts it 0.2 to 0.7 eV under the highest, and with nitrogen can put it further. Its conduction edge passes over up to as many empty levels that are spread over fewer than ten atoms.", "run_times": ["r²SCAN and HSE06 on the channel's crystal (4 atoms): 11 s on 16 vCPUs (Intel Xeon).", "melt, quench and vibrations of the glass with PET-MAD, 6 runs (112 atoms): 2,120 to 2,787 s each on 4 vCPUs (AMD EPYC).", "r²SCAN relaxation of the glass in the DFT code, 6 runs (112 atoms): 194 to 450 s each on 16 vCPUs (Intel Xeon).", "levels of the glass in the DFT code, once with HSE06 and twice with dielectric-dependent PBE0, 6 runs (112 atoms): 291 to 710 s each on 16 vCPUs (Intel Xeon).", "melt and quench of the insulator on the channel with PET-MAD, 10 runs (304 atoms): 687 to 2,940 s each on 16 vCPUs (AMD EPYC, Intel Xeon).", "r²SCAN relaxation of the stack in the DFT code, 10 runs (394 atoms): 501 to 1,030 s each on 16 vCPUs (Intel Xeon)."]}